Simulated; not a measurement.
{"material": "amorphous Hf₀.₇Y₀.₃O₁.₃₅N₀.₃₄ on GaN", "family": "amorphous insulators on GaN and silicon carbide", "design": {"channel": "GaN", "host": "Hf", "guest": "Y", "share": 0.3, "nitrogen": 0.2}, "what": "one periodic stack of amorphous Hf₀.₇Y₀.₃O₁.₃₅N₀.₃₄ and GaN(0001), with two interfaces", "formula": "Ga120Hf28Y12H18N136O59", "method": "Quenched from the melt with the learned potential PET-MAD, and partly relaxed in r²SCAN with the channel's inner planes held. The barriers use this stack's line-up, HSE06 edges for the channel, and dielectric-dependent PBE0 edges for the vibrating glass. The channel is two mirrored halves, whose backs are capped with hydrogen and face each other across a gap.", "check_against_measurements": {"summary": "Barriers for holes were compared with 18 photoemission values from three groups, mostly of simple oxides on GaN. A change of insulator within one group's values was 0.63 eV off, against 1.03 eV for predicting no change, but among the metal oxides alone it was hardly better than predicting no change. Barriers for electrons failed the same check (1.6 eV off, no better than no change), and oxynitrides, the interface's own dipole and the other properties are unchecked.", "properties": {"barrier for holes": {"bar": "missed, with an error in a change of 0.63 eV, where 0.5 was allowed and predicting no change gives 1.03", "least_change_taken_as_resolved": "0.65 eV"}}, "failed": {"barrier for electrons": "an error in a change of 1.63 eV, against a bar of 0.50 and 1.60 for predicting no change"}}, "known_limit": "Against 12 measured cases on GaN and SiC, ten of this method's conduction edges were within about 0.8 eV, as often high as low. MgO's was about 3 eV too low, and that of an oxide of Al and Ti 1.5 eV too high. So a change in the barrier for electrons between insulators was no better than predicting none.", "caveats": ["By our own rule, a cell is partly crystallised if its cations' strongest Bragg peak is over half a perfect crystal's. Glassy ones have 0.15 to 0.4 of it, and some lie between.", "The hybrid's gaps of these glasses can miss those of real films by about 2 eV either way. Silica's is 9.9 eV against a measured 8.9 (Afanas'ev and Stesmans, 2000), and MgO's barriers on GaN are 2.3 eV for holes and 0.1 for electrons, against a measured 1.2 and 2.8 (Supardan and colleagues, 2019)."], "against_photoemission": "This very pair wasn't compared. In the check's HfO₂ on GaN, the barrier for holes is 0.31 eV above the median of 2 series of measurements (whose values span 1.3 eV). Nitrogen moves the valence edge, and this design may miss by another amount.", "quench_ps": 13.8, "partly_crystallised": false, "strongest_bragg_peak_of_the_cations": 0.349, "barriers_ev": {"electrons": 0.935, "holes": 0.556}, "r2scan_gap_at_one_k_point_ev": 2.293, "largest_force_left_ev_angstrom": 0.109, "structure_from_learned_potential": {"lattice_angstrom": [[9.567, 5.524, 0.0], [-9.567, 5.524, 0.0], [0.0, 0.0, 44.894]], "sites_fractional": [["Ga", 0.9997, 0.5007, 0.6247], ["Ga", 0.1642, 0.833, 0.6227], ["Ga", 0.9975, 0.0011, 0.623], ["Ga", 0.1633, 0.3298, 0.626], ["Ga", 0.334, 0.6773, 0.6244], ["Ga", 0.327, 0.1615, 0.6249], ["Ga", 0.4976, 0.497, 0.6251], ["Ga", 0.664, 0.8276, 0.6247], ["Ga", 0.4997, 0.0019, 0.6242], ["Ga", 0.6653, 0.3336, 0.6235], ["Ga", 0.8324, 0.6647, 0.6253], ["Ga", 0.8313, 0.1663, 0.625], ["N", 0.1632, 0.6659, 0.6097], ["N", 0.3328, 0.9985, 0.6099], ["N", 0.164, 0.167, 0.61], ["N", 0.3306, 0.5024, 0.6129], ["N", 0.5032, 0.8363, 0.6102], ["N", 0.4964, 0.3305, 0.6106], ["N", 0.6641, 0.6635, 0.6105], ["N", 0.8284, 0.9978, 0.6109], ["N", 0.6662, 0.1671, 0.6102], ["N", 0.833, 0.4997, 0.6104], ["N", 0.9971, 0.8339, 0.61], ["N", 0.9985, 0.332, 0.6108], ["Ga", 0.166, 0.6662, 0.5666], ["Ga", 0.3336, 0.0002, 0.5668], ["Ga", 0.1667, 0.1672, 0.5669], ["Ga", 0.3328, 0.5002, 0.568], ["Ga", 0.5007, 0.8339, 0.5669], ["Ga", 0.4995, 0.333, 0.5671], ["Ga", 0.6665, 0.6663, 0.5672], ["Ga", 0.8323, 0.9997, 0.5671], ["Ga", 0.6668, 0.1667, 0.5669], ["Ga", 0.8336, 0.5003, 0.567], ["Ga", 0.9994, 0.8332, 0.5668], ["Ga", 0.0, 0.3332, 0.5674], ["N", 0.0, 0.5, 0.5529], ["N", 0.1667, 0.8333, 0.5529], ["N", 0.0, 0.0, 0.5529], ["N", 0.1667, 0.3333, 0.5529], ["N", 0.3333, 0.6667, 0.5529], ["N", 0.3333, 0.1667, 0.5529], ["N", 0.5, 0.5, 0.5529], ["N", 0.6667, 0.8333, 0.5529], ["N", 0.5, 0.0, 0.5529], ["N", 0.6667, 0.3333, 0.5529], ["N", 0.8333, 0.6667, 0.5529], ["N", 0.8333, 0.1667, 0.5529], ["Ga", 0.0, 0.5, 0.5093], ["Ga", 0.1667, 0.8333, 0.5093], ["Ga", 0.0, 0.0, 0.5093], ["Ga", 0.1667, 0.3333, 0.5093], ["Ga", 0.3333, 0.6667, 0.5093], ["Ga", 0.3333, 0.1667, 0.5093], ["Ga", 0.5, 0.5, 0.5093], ["Ga", 0.6667, 0.8333, 0.5093], ["Ga", 0.5, 0.0, 0.5093], ["Ga", 0.6667, 0.3333, 0.5093], ["Ga", 0.8333, 0.6667, 0.5093], ["Ga", 0.8333, 0.1667, 0.5093], ["N", 0.1667, 0.6667, 0.495], ["N", 0.3333, 1.0, 0.495], ["N", 0.1667, 0.1667, 0.495], ["N", 0.3333, 0.5, 0.495], ["N", 0.5, 0.8333, 0.495], ["N", 0.5, 0.3333, 0.495], ["N", 0.6667, 0.6667, 0.495], ["N", 0.8333, 1.0, 0.495], ["N", 0.6667, 0.1667, 0.495], ["N", 0.8333, 0.5, 0.495], ["N", 0.0, 0.8333, 0.495], ["N", 1.0, 0.3333, 0.495], ["Ga", 0.1667, 0.6667, 0.4514], ["Ga", 0.3333, 1.0, 0.4514], ["Ga", 0.1667, 0.1667, 0.4514], ["Ga", 0.3333, 0.5, 0.4514], ["Ga", 0.5, 0.8333, 0.4514], ["Ga", 0.5, 0.3333, 0.4514], ["Ga", 0.6667, 0.6667, 0.4514], ["Ga", 0.8333, 1.0, 0.4514], ["Ga", 0.6667, 0.1667, 0.4514], ["Ga", 0.8333, 0.5, 0.4514], ["Ga", 0.0, 0.8333, 0.4514], ["Ga", 1.0, 0.3333, 0.4514], ["N", 0.0, 0.5, 0.4372], ["N", 0.1667, 0.8333, 0.4372], ["N", 0.0, 0.0, 0.4372], ["N", 0.1667, 0.3333, 0.4372], ["N", 0.3333, 0.6667, 0.4372], ["N", 0.3333, 0.1667, 0.4372], ["N", 0.5, 0.5, 0.4372], ["N", 0.6667, 0.8333, 0.4372], ["N", 0.5, 0.0, 0.4372], ["N", 0.6667, 0.3333, 0.4372], ["N", 0.8333, 0.6667, 0.4372], ["N", 0.8333, 0.1667, 0.4372], ["Ga", 0.0, 0.5, 0.3936], ["Ga", 0.1667, 0.8333, 0.3936], ["Ga", 0.0, 0.0, 0.3936], ["Ga", 0.1667, 0.3333, 0.3936], ["Ga", 0.3333, 0.6667, 0.3936], ["Ga", 0.3333, 0.1667, 0.3936], ["Ga", 0.5, 0.5, 0.3936], ["Ga", 0.6667, 0.8333, 0.3936], ["Ga", 0.5, 0.0, 0.3936], ["Ga", 0.6667, 0.3333, 0.3936], ["Ga", 0.8333, 0.6667, 0.3936], ["Ga", 0.8333, 0.1667, 0.3936], ["N", 0.1667, 0.6667, 0.3793], ["N", 0.3333, 1.0, 0.3793], ["N", 0.1667, 0.1667, 0.3793], ["N", 0.3333, 0.5, 0.3793], ["N", 0.5, 0.8333, 0.3793], ["N", 0.5, 0.3333, 0.3793], ["N", 0.6667, 0.6667, 0.3793], ["N", 0.8333, 1.0, 0.3793], ["N", 0.6667, 0.1667, 0.3793], ["N", 0.8333, 0.5, 0.3793], ["N", 0.0, 0.8333, 0.3793], ["N", 1.0, 0.3333, 0.3793], ["H", 0.3333, 1.0, 0.3566], ["H", 0.1667, 0.1667, 0.3566], ["H", 0.3333, 0.5, 0.3566], ["H", 0.5, 0.8333, 0.3566], ["H", 0.6667, 0.6667, 0.3566], ["H", 0.6667, 0.1667, 0.3566], ["H", 0.8333, 0.5, 0.3566], ["H", 0.0, 0.8333, 0.3566], ["H", 1.0, 0.3333, 0.3566], ["Ga", 0.9987, 0.5016, 0.9995], ["Ga", 0.1691, 0.8371, 0.9993], ["Ga", 0.0017, 0.0051, 0.0013], ["Ga", 0.1698, 0.339, 0.0013], ["Ga", 0.3329, 0.6688, 0.9996], ["Ga", 0.3356, 0.1674, 0.9998], ["Ga", 0.5021, 0.5023, 0.9996], ["Ga", 0.6681, 0.8385, 0.999], ["Ga", 0.5013, 0.0029, 0.0017], ["Ga", 0.666, 0.3331, 0.001], ["Ga", 0.836, 0.6719, 0.0005], ["Ga", 0.8343, 0.169, 0.9977], ["N", 0.1652, 0.6672, 0.0137], ["N", 0.3347, 0.0021, 0.0151], ["N", 0.1713, 0.1718, 0.0142], ["N", 0.3368, 0.5046, 0.0146], ["N", 0.4993, 0.8341, 0.014], ["N", 0.5005, 0.3354, 0.0142], ["N", 0.6676, 0.6706, 0.0141], ["N", 0.8338, 0.0043, 0.0142], ["N", 0.6696, 0.1684, 0.0146], ["N", 0.8332, 0.5027, 0.0139], ["N", 0.0028, 0.8376, 0.0145], ["N", 0.9993, 0.3353, 0.0136], ["Ga", 0.1665, 0.6667, 0.0574], ["Ga", 0.3333, 0.0001, 0.0581], ["Ga", 0.1678, 0.1674, 0.0579], ["Ga", 0.3342, 0.501, 0.0579], ["Ga", 0.5, 0.833, 0.0576], ["Ga", 0.4998, 0.3336, 0.0577], ["Ga", 0.6667, 0.6673, 0.0575], ["Ga", 0.833, 0.0007, 0.0575], ["Ga", 0.6676, 0.1668, 0.0579], ["Ga", 0.8336, 0.5006, 0.0577], ["Ga", 0.0007, 0.8338, 0.0578], ["Ga", 0.9993, 0.3332, 0.0574], ["N", 0.0, 0.5, 0.0721], ["N", 0.1667, 0.8333, 0.0721], ["N", 0.0, 0.0, 0.0721], ["N", 0.1667, 0.3333, 0.0721], ["N", 0.3333, 0.6667, 0.0721], ["N", 0.3333, 0.1667, 0.0721], ["N", 0.5, 0.5, 0.0721], ["N", 0.6667, 0.8333, 0.0721], ["N", 0.5, 0.0, 0.0721], ["N", 0.6667, 0.3333, 0.0721], ["N", 0.8333, 0.6667, 0.0721], ["N", 0.8333, 0.1667, 0.0721], ["Ga", 0.0, 0.5, 0.1157], ["Ga", 0.1667, 0.8333, 0.1157], ["Ga", 0.0, 0.0, 0.1157], ["Ga", 0.1667, 0.3333, 0.1157], ["Ga", 0.3333, 0.6667, 0.1157], ["Ga", 0.3333, 0.1667, 0.1157], ["Ga", 0.5, 0.5, 0.1157], ["Ga", 0.6667, 0.8333, 0.1157], ["Ga", 0.5, 0.0, 0.1157], ["Ga", 0.6667, 0.3333, 0.1157], ["Ga", 0.8333, 0.6667, 0.1157], ["Ga", 0.8333, 0.1667, 0.1157], ["N", 0.1667, 0.6667, 0.13], ["N", 0.3333, 1.0, 0.13], ["N", 0.1667, 0.1667, 0.13], ["N", 0.3333, 0.5, 0.13], ["N", 0.5, 0.8333, 0.13], ["N", 0.5, 0.3333, 0.13], ["N", 0.6667, 0.6667, 0.13], ["N", 0.8333, 1.0, 0.13], ["N", 0.6667, 0.1667, 0.13], ["N", 0.8333, 0.5, 0.13], ["N", 0.0, 0.8333, 0.13], ["N", 1.0, 0.3333, 0.13], ["Ga", 0.1667, 0.6667, 0.1736], ["Ga", 0.3333, 1.0, 0.1736], ["Ga", 0.1667, 0.1667, 0.1736], ["Ga", 0.3333, 0.5, 0.1736], ["Ga", 0.5, 0.8333, 0.1736], ["Ga", 0.5, 0.3333, 0.1736], ["Ga", 0.6667, 0.6667, 0.1736], ["Ga", 0.8333, 1.0, 0.1736], ["Ga", 0.6667, 0.1667, 0.1736], ["Ga", 0.8333, 0.5, 0.1736], ["Ga", 0.0, 0.8333, 0.1736], ["Ga", 1.0, 0.3333, 0.1736], ["N", 0.0, 0.5, 0.1878], ["N", 0.1667, 0.8333, 0.1878], ["N", 0.0, 0.0, 0.1878], ["N", 0.1667, 0.3333, 0.1878], ["N", 0.3333, 0.6667, 0.1878], ["N", 0.3333, 0.1667, 0.1878], ["N", 0.5, 0.5, 0.1878], ["N", 0.6667, 0.8333, 0.1878], ["N", 0.5, 0.0, 0.1878], ["N", 0.6667, 0.3333, 0.1878], ["N", 0.8333, 0.6667, 0.1878], ["N", 0.8333, 0.1667, 0.1878], ["Ga", 0.0, 0.5, 0.2314], ["Ga", 0.1667, 0.8333, 0.2314], ["Ga", 0.0, 0.0, 0.2314], ["Ga", 0.1667, 0.3333, 0.2314], ["Ga", 0.3333, 0.6667, 0.2314], ["Ga", 0.3333, 0.1667, 0.2314], ["Ga", 0.5, 0.5, 0.2314], ["Ga", 0.6667, 0.8333, 0.2314], ["Ga", 0.5, 0.0, 0.2314], ["Ga", 0.6667, 0.3333, 0.2314], ["Ga", 0.8333, 0.6667, 0.2314], ["Ga", 0.8333, 0.1667, 0.2314], ["N", 0.1667, 0.6667, 0.2457], ["N", 0.3333, 1.0, 0.2457], ["N", 0.1667, 0.1667, 0.2457], ["N", 0.3333, 0.5, 0.2457], ["N", 0.5, 0.8333, 0.2457], ["N", 0.5, 0.3333, 0.2457], ["N", 0.6667, 0.6667, 0.2457], ["N", 0.8333, 1.0, 0.2457], ["N", 0.6667, 0.1667, 0.2457], ["N", 0.8333, 0.5, 0.2457], ["N", 0.0, 0.8333, 0.2457], ["N", 1.0, 0.3333, 0.2457], ["H", 0.3333, 1.0, 0.2684], ["H", 0.1667, 0.1667, 0.2684], ["H", 0.3333, 0.5, 0.2684], ["H", 0.5, 0.8333, 0.2684], ["H", 0.6667, 0.6667, 0.2684], ["H", 0.6667, 0.1667, 0.2684], ["H", 0.8333, 0.5, 0.2684], ["H", 0.0, 0.8333, 0.2684], ["H", 1.0, 0.3333, 0.2684], ["N", 0.6854, 0.1419, 0.8421], ["O", 0.6933, 0.1834, 0.9018], ["Hf", 0.0784, 0.2042, 0.8118], ["O", 0.8389, 0.6942, 0.9592], ["O", 0.9492, 0.795, 0.7745], ["Hf", 0.1308, 0.8197, 0.858], ["O", 0.1788, 0.3565, 0.9599], ["Hf", 0.2972, 0.4476, 0.7575], ["O", 0.703, 0.4888, 0.792], ["N", 0.9174, 0.7567, 0.8458], ["O", 0.2455, 0.2954, 0.8444], ["O", 0.2181, 0.6972, 0.7163], ["O", 0.1149, 0.7093, 0.8162], ["O", 0.6741, 0.3291, 0.6653], ["Hf", 0.6577, 0.9747, 0.6888], ["O", 0.9813, 0.4979, 0.9566], ["O", 0.6528, 0.811, 0.6682], ["O", 0.055, 0.0646, 0.7257], ["N", 0.8261, 0.1611, 0.6682], ["O", 0.8094, 0.7409, 0.9014], ["Hf", 0.3227, 0.7679, 0.8118], ["O", 0.6563, 0.8219, 0.8472], ["Hf", 0.3486, 0.9961, 0.9346], ["O", 0.7288, 0.1888, 0.7833], ["N", 0.1797, 0.8462, 0.9575], ["O", 0.7184, 0.241, 0.7253], ["Hf", 0.6635, 0.0065, 0.9341], ["N", 0.3196, 0.6198, 0.8407], ["Hf", 0.8453, 0.1828, 0.8696], ["Hf", 0.8591, 0.8953, 0.8687], ["N", 0.0418, 0.036, 0.8953], ["Y", 0.1489, 0.6605, 0.9306], ["O", 0.2037, 0.1352, 0.7921], ["O", 0.044, 0.6124, 0.8766], ["O", 0.5143, 0.4901, 0.6662], ["Hf", 1.0, 0.851, 0.6871], ["O", 0.6364, 0.4826, 0.7211], ["Y", 0.219, 0.5314, 0.6901], ["O", 0.9548, 0.5332, 0.7718], ["O", 0.5169, 0.6391, 0.907], ["O", 0.3589, 0.1585, 0.9584], ["Hf", 0.5113, 0.0867, 0.8713], ["Hf", 0.2361, 0.1669, 0.8797], ["O", 0.2792, 0.9302, 0.7781], ["O", 0.5065, 0.0058, 0.9596], ["Y", 0.5123, 0.3338, 0.9297], ["Hf", 0.9986, 0.1612, 0.6938], ["O", 0.3282, 0.7187, 0.6642], ["Hf", 0.8213, 0.3435, 0.933], ["Hf", 0.5588, 0.0936, 0.751], ["O", 0.8127, 0.0264, 0.7192], ["N", 0.6685, 0.8494, 0.9564], ["Hf", 0.554, 0.4105, 0.7613], ["Y", 0.0099, 0.8691, 0.9327], ["Hf", 0.7864, 0.567, 0.8718], ["Y", 0.4821, 0.2911, 0.6903], ["O", 0.472, 0.9295, 0.9041], ["Y", 0.1274, 0.7303, 0.7551], ["Y", 0.7101, 0.9794, 0.8094], ["Hf", 0.3396, 0.5055, 0.9346], ["Hf", 0.8343, 0.3326, 0.6871], ["Hf", 0.321, 0.8772, 0.693], ["O", 0.0082, 0.3254, 0.8411], ["Hf", 0.6711, 0.643, 0.6911], ["N", 0.4046, 0.5877, 0.724], ["O", 0.4542, 0.4927, 0.7855], ["O", 0.1509, 0.3175, 0.6678], ["O", 0.0011, 0.4871, 0.6662], ["O", 0.2551, 0.5774, 0.901], ["O", 0.3169, 0.1513, 0.6649], ["N", 0.5106, 0.9166, 0.7224], ["O", 0.6001, 0.5115, 0.8597], ["O", 0.7414, 0.4507, 0.9084], ["Hf", 0.669, 0.289, 0.8145], ["N", 0.4984, 0.2139, 0.7781], ["O", 0.1598, 0.8438, 0.664], ["O", 0.9916, 0.0063, 0.6654], ["O", 0.8186, 0.4621, 0.8373], ["O", 0.9114, 0.0649, 0.784], ["O", 0.2976, 0.6564, 0.7728], ["O", 0.3559, 0.3144, 0.738], ["O", 0.0135, 0.0257, 0.9605], ["O", 0.2867, 0.3283, 0.909], ["O", 0.1471, 0.8811, 0.7194], ["O", 0.6662, 0.3232, 0.9596], ["Y", 0.4733, 0.7618, 0.8773], ["O", 0.775, 0.9998, 0.8962], ["Hf", 0.1277, 0.4979, 0.865], ["Hf", 0.3298, 0.0729, 0.8115], ["N", 0.1175, 0.3465, 0.7804], ["O", 0.1785, 0.8572, 0.9017], ["O", 0.8352, 0.7874, 0.7172], ["O", 0.313, 0.6516, 0.9578], ["O", 0.979, 0.3395, 0.8999], ["Hf", 0.4858, 0.763, 0.7502], ["Hf", 0.9009, 0.6387, 0.8045], ["Hf", 0.6703, 0.6871, 0.9383], ["O", 0.5046, 0.997, 0.6658], ["O", 0.6767, 0.817, 0.7671], ["O", 0.009, 0.3403, 0.7148], ["O", 0.506, 0.9103, 0.7866], ["N", 0.3972, 0.1442, 0.8983], ["N", 0.8373, 0.6783, 0.6668], ["Hf", 0.8755, 0.9172, 0.7525], ["O", 0.4191, 0.0944, 0.7194], ["N", 0.3608, 0.9201, 0.8435], ["Y", 0.4325, 0.4913, 0.8342], ["O", 0.4887, 0.2177, 0.8383], ["Y", 0.9271, 0.3282, 0.7607], ["Y", 0.0309, 0.1886, 0.9319], ["Y", 0.2446, 0.0845, 0.7458], ["N", 0.8294, 0.1758, 0.9545], ["N", 0.506, 0.5067, 0.9569], ["O", 0.1853, 0.0198, 0.8449], ["O", 0.9055, 0.0644, 0.8418]]}, "structure_after_r2scan": {"lattice_angstrom": [[9.567, 5.524, 0.0], [-9.567, 5.524, 0.0], [0.0, 0.0, 44.894]], "sites_fractional": [["Ga", 0.0007, 0.4997, 0.625], ["Ga", 0.1658, 0.833, 0.6231], ["Ga", 0.9988, 0.0006, 0.6231], ["Ga", 0.1646, 0.3292, 0.6261], ["Ga", 0.3351, 0.6765, 0.6247], ["Ga", 0.3285, 0.1611, 0.625], ["Ga", 0.4994, 0.4961, 0.6253], ["Ga", 0.6651, 0.8266, 0.625], ["Ga", 0.5008, 0.0012, 0.6245], ["Ga", 0.6667, 0.3326, 0.6238], ["Ga", 0.8345, 0.6644, 0.6258], ["Ga", 0.8325, 0.1655, 0.6253], ["N", 0.1644, 0.6656, 0.61], ["N", 0.3342, 0.998, 0.61], ["N", 0.1652, 0.1665, 0.6101], ["N", 0.3323, 0.502, 0.613], ["N", 0.5043, 0.8356, 0.6104], ["N", 0.4981, 0.3299, 0.6106], ["N", 0.6657, 0.663, 0.6107], ["N", 0.8294, 0.9968, 0.611], ["N", 0.6673, 0.1664, 0.6103], ["N", 0.8341, 0.499, 0.6106], ["N", 0.9989, 0.8338, 0.6101], ["N", 0.9999, 0.3314, 0.6108], ["Ga", 0.166, 0.6662, 0.5669], ["Ga", 0.3338, 0.0001, 0.5669], ["Ga", 0.1669, 0.1672, 0.567], ["Ga", 0.333, 0.5002, 0.5682], ["Ga", 0.5009, 0.8339, 0.5671], ["Ga", 0.4997, 0.3329, 0.5673], ["Ga", 0.6667, 0.6663, 0.5674], ["Ga", 0.8324, 0.9996, 0.5672], ["Ga", 0.6668, 0.1666, 0.5671], ["Ga", 0.8337, 0.5002, 0.5672], ["Ga", 0.9995, 0.8331, 0.5669], ["Ga", 0.0001, 0.3331, 0.5675], ["N", 0.0, 0.5, 0.5529], ["N", 0.1667, 0.8333, 0.5529], ["N", 0.0, 0.0, 0.5529], ["N", 0.1667, 0.3333, 0.5529], ["N", 0.3333, 0.6667, 0.5529], ["N", 0.3333, 0.1667, 0.5529], ["N", 0.5, 0.5, 0.5529], ["N", 0.6667, 0.8333, 0.5529], ["N", 0.5, 0.0, 0.5529], ["N", 0.6667, 0.3333, 0.5529], ["N", 0.8333, 0.6667, 0.5529], ["N", 0.8333, 0.1667, 0.5529], ["Ga", 0.0, 0.5, 0.5093], ["Ga", 0.1667, 0.8333, 0.5093], ["Ga", 0.0, 0.0, 0.5093], ["Ga", 0.1667, 0.3333, 0.5093], ["Ga", 0.3333, 0.6667, 0.5093], ["Ga", 0.3333, 0.1667, 0.5093], ["Ga", 0.5, 0.5, 0.5093], ["Ga", 0.6667, 0.8333, 0.5093], ["Ga", 0.5, 0.0, 0.5093], ["Ga", 0.6667, 0.3333, 0.5093], ["Ga", 0.8333, 0.6667, 0.5093], ["Ga", 0.8333, 0.1667, 0.5093], ["N", 0.1667, 0.6667, 0.495], ["N", 0.3333, 1.0, 0.495], ["N", 0.1667, 0.1667, 0.495], ["N", 0.3333, 0.5, 0.495], ["N", 0.5, 0.8333, 0.495], ["N", 0.5, 0.3333, 0.495], ["N", 0.6667, 0.6667, 0.495], ["N", 0.8333, 1.0, 0.495], ["N", 0.6667, 0.1667, 0.495], ["N", 0.8333, 0.5, 0.495], ["N", 0.0, 0.8333, 0.495], ["N", 1.0, 0.3333, 0.495], ["Ga", 0.1667, 0.6667, 0.4514], ["Ga", 0.3333, 1.0, 0.4514], ["Ga", 0.1667, 0.1667, 0.4514], ["Ga", 0.3333, 0.5, 0.4514], ["Ga", 0.5, 0.8333, 0.4514], ["Ga", 0.5, 0.3333, 0.4514], ["Ga", 0.6667, 0.6667, 0.4514], ["Ga", 0.8333, 1.0, 0.4514], ["Ga", 0.6667, 0.1667, 0.4514], ["Ga", 0.8333, 0.5, 0.4514], ["Ga", 0.0, 0.8333, 0.4514], ["Ga", 1.0, 0.3333, 0.4514], ["N", 0.0, 0.5, 0.4372], ["N", 0.1667, 0.8333, 0.4372], ["N", 0.0, 0.0, 0.4372], ["N", 0.1667, 0.3333, 0.4372], ["N", 0.3333, 0.6667, 0.4372], ["N", 0.3333, 0.1667, 0.4372], ["N", 0.5, 0.5, 0.4372], ["N", 0.6667, 0.8333, 0.4372], ["N", 0.5, 0.0, 0.4372], ["N", 0.6667, 0.3333, 0.4372], ["N", 0.8333, 0.6667, 0.4372], ["N", 0.8333, 0.1667, 0.4372], ["Ga", 0.0, 0.5, 0.3936], ["Ga", 0.1667, 0.8333, 0.3936], ["Ga", 0.0, 0.0, 0.3936], ["Ga", 0.1667, 0.3333, 0.3936], ["Ga", 0.3333, 0.6667, 0.3936], ["Ga", 0.3333, 0.1667, 0.3936], ["Ga", 0.5, 0.5, 0.3936], ["Ga", 0.6667, 0.8333, 0.3936], ["Ga", 0.5, 0.0, 0.3936], ["Ga", 0.6667, 0.3333, 0.3936], ["Ga", 0.8333, 0.6667, 0.3936], ["Ga", 0.8333, 0.1667, 0.3936], ["N", 0.1667, 0.6667, 0.3793], ["N", 0.3333, 1.0, 0.3793], ["N", 0.1667, 0.1667, 0.3793], ["N", 0.3333, 0.5, 0.3793], ["N", 0.5, 0.8333, 0.3793], ["N", 0.5, 0.3333, 0.3793], ["N", 0.6667, 0.6667, 0.3793], ["N", 0.8333, 1.0, 0.3793], ["N", 0.6667, 0.1667, 0.3793], ["N", 0.8333, 0.5, 0.3793], ["N", 0.0, 0.8333, 0.3793], ["N", 1.0, 0.3333, 0.3793], ["H", 0.3333, 1.0, 0.3566], ["H", 0.1667, 0.1667, 0.3566], ["H", 0.3333, 0.5, 0.3566], ["H", 0.5, 0.8333, 0.3566], ["H", 0.6667, 0.6667, 0.3566], ["H", 0.6667, 0.1667, 0.3566], ["H", 0.8333, 0.5, 0.3566], ["H", 0.0, 0.8333, 0.3566], ["H", 1.0, 0.3333, 0.3566], ["Ga", 0.9981, 0.4994, 0.9997], ["Ga", 0.169, 0.835, 0.9996], ["Ga", 0.0015, 0.0033, 0.0015], ["Ga", 0.169, 0.3368, 0.0013], ["Ga", 0.3322, 0.6663, 0.9995], ["Ga", 0.3356, 0.1652, 0.9999], ["Ga", 0.5014, 0.5, 0.9997], ["Ga", 0.6679, 0.8366, 0.9992], ["Ga", 0.5013, 0.001, 0.002], ["Ga", 0.666, 0.3312, 0.0012], ["Ga", 0.8351, 0.6699, 0.0006], ["Ga", 0.8334, 0.1667, 0.9978], ["N", 0.1649, 0.665, 0.0139], ["N", 0.3349, 0.0004, 0.0152], ["N", 0.1714, 0.1701, 0.0143], ["N", 0.3362, 0.5026, 0.0146], ["N", 0.4987, 0.832, 0.0141], ["N", 0.5004, 0.3333, 0.0143], ["N", 0.6671, 0.6687, 0.0142], ["N", 0.8338, 0.0027, 0.0144], ["N", 0.6692, 0.1667, 0.0148], ["N", 0.833, 0.5011, 0.014], ["N", 0.0023, 0.8358, 0.0146], ["N", 0.9989, 0.3334, 0.0137], ["Ga", 0.1665, 0.6665, 0.0574], ["Ga", 0.3333, 0.0001, 0.0581], ["Ga", 0.1678, 0.1673, 0.0578], ["Ga", 0.3342, 0.5008, 0.0578], ["Ga", 0.4998, 0.8327, 0.0576], ["Ga", 0.4998, 0.3334, 0.0577], ["Ga", 0.6666, 0.6672, 0.0575], ["Ga", 0.833, 0.0006, 0.0576], ["Ga", 0.6676, 0.1667, 0.0579], ["Ga", 0.8336, 0.5005, 0.0577], ["Ga", 0.0005, 0.8337, 0.0578], ["Ga", 0.9992, 0.333, 0.0574], ["N", 0.0, 0.5, 0.0721], ["N", 0.1667, 0.8333, 0.0721], ["N", 0.0, 0.0, 0.0721], ["N", 0.1667, 0.3333, 0.0721], ["N", 0.3333, 0.6667, 0.0721], ["N", 0.3333, 0.1667, 0.0721], ["N", 0.5, 0.5, 0.0721], ["N", 0.6667, 0.8333, 0.0721], ["N", 0.5, 0.0, 0.0721], ["N", 0.6667, 0.3333, 0.0721], ["N", 0.8333, 0.6667, 0.0721], ["N", 0.8333, 0.1667, 0.0721], ["Ga", 0.0, 0.5, 0.1157], ["Ga", 0.1667, 0.8333, 0.1157], ["Ga", 0.0, 0.0, 0.1157], ["Ga", 0.1667, 0.3333, 0.1157], ["Ga", 0.3333, 0.6667, 0.1157], ["Ga", 0.3333, 0.1667, 0.1157], ["Ga", 0.5, 0.5, 0.1157], ["Ga", 0.6667, 0.8333, 0.1157], ["Ga", 0.5, 0.0, 0.1157], ["Ga", 0.6667, 0.3333, 0.1157], ["Ga", 0.8333, 0.6667, 0.1157], ["Ga", 0.8333, 0.1667, 0.1157], ["N", 0.1667, 0.6667, 0.13], ["N", 0.3333, 1.0, 0.13], ["N", 0.1667, 0.1667, 0.13], ["N", 0.3333, 0.5, 0.13], ["N", 0.5, 0.8333, 0.13], ["N", 0.5, 0.3333, 0.13], ["N", 0.6667, 0.6667, 0.13], ["N", 0.8333, 1.0, 0.13], ["N", 0.6667, 0.1667, 0.13], ["N", 0.8333, 0.5, 0.13], ["N", 0.0, 0.8333, 0.13], ["N", 1.0, 0.3333, 0.13], ["Ga", 0.1667, 0.6667, 0.1736], ["Ga", 0.3333, 1.0, 0.1736], ["Ga", 0.1667, 0.1667, 0.1736], ["Ga", 0.3333, 0.5, 0.1736], ["Ga", 0.5, 0.8333, 0.1736], ["Ga", 0.5, 0.3333, 0.1736], ["Ga", 0.6667, 0.6667, 0.1736], ["Ga", 0.8333, 1.0, 0.1736], ["Ga", 0.6667, 0.1667, 0.1736], ["Ga", 0.8333, 0.5, 0.1736], ["Ga", 0.0, 0.8333, 0.1736], ["Ga", 1.0, 0.3333, 0.1736], ["N", 0.0, 0.5, 0.1878], ["N", 0.1667, 0.8333, 0.1878], ["N", 0.0, 0.0, 0.1878], ["N", 0.1667, 0.3333, 0.1878], ["N", 0.3333, 0.6667, 0.1878], ["N", 0.3333, 0.1667, 0.1878], ["N", 0.5, 0.5, 0.1878], ["N", 0.6667, 0.8333, 0.1878], ["N", 0.5, 0.0, 0.1878], ["N", 0.6667, 0.3333, 0.1878], ["N", 0.8333, 0.6667, 0.1878], ["N", 0.8333, 0.1667, 0.1878], ["Ga", 0.0, 0.5, 0.2314], ["Ga", 0.1667, 0.8333, 0.2314], ["Ga", 0.0, 0.0, 0.2314], ["Ga", 0.1667, 0.3333, 0.2314], ["Ga", 0.3333, 0.6667, 0.2314], ["Ga", 0.3333, 0.1667, 0.2314], ["Ga", 0.5, 0.5, 0.2314], ["Ga", 0.6667, 0.8333, 0.2314], ["Ga", 0.5, 0.0, 0.2314], ["Ga", 0.6667, 0.3333, 0.2314], ["Ga", 0.8333, 0.6667, 0.2314], ["Ga", 0.8333, 0.1667, 0.2314], ["N", 0.1667, 0.6667, 0.2457], ["N", 0.3333, 1.0, 0.2457], ["N", 0.1667, 0.1667, 0.2457], ["N", 0.3333, 0.5, 0.2457], ["N", 0.5, 0.8333, 0.2457], ["N", 0.5, 0.3333, 0.2457], ["N", 0.6667, 0.6667, 0.2457], ["N", 0.8333, 1.0, 0.2457], ["N", 0.6667, 0.1667, 0.2457], ["N", 0.8333, 0.5, 0.2457], ["N", 0.0, 0.8333, 0.2457], ["N", 1.0, 0.3333, 0.2457], ["H", 0.3333, 1.0, 0.2684], ["H", 0.1667, 0.1667, 0.2684], ["H", 0.3333, 0.5, 0.2684], ["H", 0.5, 0.8333, 0.2684], ["H", 0.6667, 0.6667, 0.2684], ["H", 0.6667, 0.1667, 0.2684], ["H", 0.8333, 0.5, 0.2684], ["H", 0.0, 0.8333, 0.2684], ["H", 1.0, 0.3333, 0.2684], ["N", 0.6826, 0.1354, 0.8423], ["O", 0.692, 0.1784, 0.9022], ["Hf", 0.0772, 0.1973, 0.8121], ["O", 0.8349, 0.6899, 0.9596], ["O", 0.9466, 0.7893, 0.7746], ["Hf", 0.1291, 0.8146, 0.8584], ["O", 0.1765, 0.3507, 0.9602], ["Hf", 0.2952, 0.4432, 0.758], ["O", 0.6977, 0.485, 0.793], ["N", 0.9154, 0.7507, 0.8459], ["O", 0.2447, 0.29, 0.8447], ["O", 0.2187, 0.694, 0.7169], ["O", 0.1113, 0.701, 0.8167], ["O", 0.6762, 0.3264, 0.6656], ["Hf", 0.6587, 0.9726, 0.689], ["O", 0.98, 0.4937, 0.9572], ["O", 0.6545, 0.8095, 0.6684], ["O", 0.0547, 0.0571, 0.7248], ["N", 0.8269, 0.1598, 0.6685], ["O", 0.8078, 0.7353, 0.9014], ["Hf", 0.3182, 0.7591, 0.8119], ["O", 0.6539, 0.8164, 0.8477], ["Hf", 0.3474, 0.9909, 0.9352], ["O", 0.7273, 0.1814, 0.7835], ["N", 0.1776, 0.8406, 0.9579], ["O", 0.7192, 0.2384, 0.7254], ["Hf", 0.6616, 0.0009, 0.9342], ["N", 0.3163, 0.6126, 0.841], ["Hf", 0.8429, 0.1771, 0.8697], ["Hf", 0.8568, 0.8893, 0.8687], ["N", 0.0404, 0.0294, 0.8957], ["Y", 0.147, 0.6546, 0.9305], ["O", 0.2046, 0.1308, 0.7926], ["O", 0.0405, 0.6066, 0.8776], ["O", 0.5183, 0.4881, 0.6662], ["Hf", 0.0031, 0.8532, 0.6877], ["O", 0.6376, 0.4798, 0.7215], ["Y", 0.2211, 0.5293, 0.6906], ["O", 0.951, 0.5257, 0.772], ["O", 0.5138, 0.633, 0.907], ["O", 0.3598, 0.1542, 0.9588], ["Hf", 0.5091, 0.0802, 0.8717], ["Hf", 0.2342, 0.1605, 0.8797], ["O", 0.2754, 0.9229, 0.7787], ["O", 0.5059, 0.0011, 0.9601], ["Y", 0.5129, 0.3288, 0.9295], ["Hf", 0.0001, 0.1593, 0.694], ["O", 0.3287, 0.7156, 0.6646], ["Hf", 0.8212, 0.3391, 0.9332], ["Hf", 0.5609, 0.0904, 0.7509], ["O", 0.8137, 0.0245, 0.7195], ["N", 0.6674, 0.8447, 0.9568], ["Hf", 0.5526, 0.4055, 0.7616], ["Y", 0.0062, 0.8627, 0.9332], ["Hf", 0.7861, 0.5614, 0.8721], ["Y", 0.4834, 0.2883, 0.6911], ["O", 0.4707, 0.9244, 0.9046], ["Y", 0.1234, 0.7243, 0.7554], ["Y", 0.7079, 0.9739, 0.8095], ["Hf", 0.3365, 0.4981, 0.9344], ["Hf", 0.8365, 0.3314, 0.6875], ["Hf", 0.3217, 0.8754, 0.6936], ["O", 0.0061, 0.3186, 0.8414], ["Hf", 0.6738, 0.6395, 0.6914], ["N", 0.406, 0.5827, 0.7242], ["O", 0.4504, 0.4849, 0.7861], ["O", 0.1514, 0.3157, 0.6677], ["O", 0.0018, 0.4852, 0.6664], ["O", 0.2526, 0.5712, 0.901], ["O", 0.32, 0.1521, 0.6649], ["N", 0.5111, 0.9131, 0.7224], ["O", 0.5978, 0.5016, 0.861], ["O", 0.7421, 0.4469, 0.909], ["Hf", 0.6674, 0.2828, 0.8148], ["N", 0.4981, 0.2084, 0.7782], ["O", 0.1622, 0.8458, 0.6641], ["O", 0.9917, 0.0056, 0.6652], ["O", 0.8172, 0.4557, 0.8374], ["O", 0.9103, 0.0578, 0.7845], ["O", 0.294, 0.6449, 0.7731], ["O", 0.3554, 0.3096, 0.7384], ["O", 0.014, 0.0222, 0.9608], ["O", 0.2814, 0.3199, 0.9092], ["O", 0.1478, 0.8772, 0.7199], ["O", 0.6662, 0.3194, 0.96], ["Y", 0.4687, 0.7553, 0.8774], ["O", 0.7748, 0.9955, 0.8966], ["Hf", 0.1233, 0.4917, 0.8652], ["Hf", 0.3292, 0.0671, 0.8117], ["N", 0.115, 0.3386, 0.7808], ["O", 0.1753, 0.8504, 0.9023], ["O", 0.8359, 0.7836, 0.7173], ["O", 0.3099, 0.6439, 0.9581], ["O", 0.9765, 0.3347, 0.9003], ["Hf", 0.4825, 0.7572, 0.7501], ["Hf", 0.898, 0.6328, 0.8048], ["Hf", 0.6671, 0.6825, 0.9381], ["O", 0.5059, 0.9954, 0.666], ["O", 0.6747, 0.8125, 0.7669], ["O", 0.0113, 0.3378, 0.715], ["O", 0.5023, 0.9016, 0.7868], ["N", 0.3954, 0.1385, 0.8987], ["N", 0.8422, 0.6787, 0.6673], ["Hf", 0.8732, 0.9114, 0.7529], ["O", 0.4184, 0.0891, 0.7195], ["N", 0.3571, 0.9116, 0.8441], ["Y", 0.4328, 0.4857, 0.8348], ["O", 0.4877, 0.211, 0.8386], ["Y", 0.9261, 0.3215, 0.761], ["Y", 0.0302, 0.1828, 0.9316], ["Y", 0.244, 0.08, 0.7464], ["N", 0.8274, 0.1705, 0.9548], ["N", 0.5046, 0.5019, 0.957], ["O", 0.1831, 0.0136, 0.845], ["O", 0.9029, 0.0583, 0.842]]}, "definitions": "The barrier for holes is the channel's valence edge less the insulator's, and that for electrons is the insulator's conduction edge less the channel's. By our own rule, the glass's valence edge passes over one filled level for every 20 anions, which in oxides usually puts it 0.2 to 0.7 eV under the highest, and with nitrogen can put it further. Its conduction edge passes over up to as many empty levels that are spread over fewer than ten atoms.", "run_times": ["r²SCAN and HSE06 on the channel's crystal (4 atoms): 11 s on 16 vCPUs (Intel Xeon).", "melt, quench and vibrations of the glass with PET-MAD, 6 runs (99 atoms): 637 to 1,018 s each on 4 vCPUs (Intel Xeon).", "r²SCAN relaxation of the glass in the DFT code, 6 runs (99 atoms): 242 to 584 s each on 16 vCPUs (Intel Xeon).", "levels of the glass in the DFT code, once with HSE06 and twice with dielectric-dependent PBE0, 6 runs (99 atoms): 622 to 1,097 s each on 16 vCPUs (Intel Xeon).", "melt and quench of the insulator on the channel with PET-MAD, 10 runs (283 atoms): 491 to 1,580 s each on 16 vCPUs (AMD EPYC, Intel Xeon).", "r²SCAN relaxation of the stack in the DFT code, 10 runs (373 atoms): 401 to 989 s each on 16 vCPUs (Intel Xeon)."]}